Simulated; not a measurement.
{"defect": "a dangling bond on Ga, backed by three N", "passivant": "Mg in place of the Ga", "place": "0.7 Å into the GaN from interface 1, the Ga face, (0001), of GaN under HfO₂", "stack": "HfO₂ on GaN(0001)", "series": ["one dangling bond's passivants (at H165, a dangling bond on Ga, backed by three N) in a stack of HfO₂ on GaN(0001), by the passivant"], "model": "The clean cell has 263 atoms and is 11.5 × 11.5 Å in the plane. It repeats 13 Å of GaN and 10 Å of amorphous HfO₂, with no vacuum. The cell is a periodic stack of 13 Å of GaN(0001), at its own r²SCAN lattice in the plane, and 10 Å of amorphous HfO₂, of about 9.7 g/cm³. The channel's two faces have 14 Ga–O, 12 N–Hf, 3 N–H and 1 Ga–H bonds. The film has just enough oxygen to close every shell. The learned potentials NEP89 and PET-MAD melted the film and cooled it over about 110 ps, with restraints that kept the faces' chosen bonds, the layers and a small dipole, and kept it from crystallising. It was chosen from several such quenches for a clean gap and a weak field in the channel, in r²SCAN. r²SCAN made and undid 12 defects in it, to let it settle, and relaxed its atoms and its period. A real interface has many local structures, and this is only one model.", "method": "Plane-wave PAW DFT in our DFT code, with waves that fade out about a cutoff of 510 eV and end at 561, the one k-point (¼, ¼, ¼) and 0.01 eV of Gaussian smearing. The meta-GGA r²SCAN and the screened hybrid HSE06 each relaxed all the atoms, at a fixed lattice. The learned potential PET-MAD, which knows no charge, relaxed 11 starts of the bare defect and 17 with the passivant, and proposed their forms. Rough neutral single points, and then the relaxed states' orbitals, suggested which charges could be stable with the Fermi level between about -1.1 and 4.5 eV on HSE06's scale below. No charge past ±4 was tried, nor past ±2 in a cell that differs from the clean one only by an O atom or an added H. r²SCAN relaxed the likeliest forms, and any that were built by rule, with the charge +1, 0 or −1 when bare and +2, +1 or 0 with the passivant. HSE06 relaxed the lowest of them, and further starts. Each charge's lowest state was then solved again with a free spin and a search for lower electronic states. A charge counts only if it stays at the defect, and its periodic images are removed by this study's own solution of Komsa and Pasquarello's model for layered dielectrics. The single points are only of the charges that HSE06 holds. So small a cell can't show a shallow level. A layer's band edges are calculated apart, in the same functional on a k-mesh, and lined up by the potential at its inner atoms. They are the bulk material's, and lack a thin layer's confinement, though a monolayer's are those of the lone sheet. A crystal's have r²SCAN's shift from spin–orbit coupling, which nothing else has, and a glass's lie in the tails of its bands. No energy has vibrations or temperature.", "known_errors": "Against 10 measured activation energies of H₂'s reaction with dangling bonds and of the H's loss, with zero-point terms, HSE06 was 0.35 eV off on average (16% of their size). That missed our marks, but beat predicting no change between like cases. The others' mean misses were: HISS 0.36 eV (17%), r²SCAN 0.39 eV (18%). At the Si and Ge of a channel, its barriers counted from H₂ in the gas were on average 0.33 eV too low (21%), and its energies to free an H atom 0.48 eV too high (18%). Some of the measured barriers count from H₂ dissolved in the oxide, which could move that first error by 0.1 eV (6%) either way. Those are all in Si, SiGe, SiC or SiO₂, and no other material's, passivant's or step's energy was checked. r²SCAN's anharmonic X–H stretches were on average 2.6% from 12 measured ones, some of them on free surfaces. That failed our check, as it did no better between like cases than predicting no change. Against 10 measured levels of dangling bonds at Si and SiC under SiO₂, HSE06 was 0.58 eV off on average (28% of the gap). That failed our check, as it did no better between like cases than predicting no change. On Si its +1/0 levels were on average 0.31 eV too low (28%), and its 0/−1 levels 0.13 eV too high (12%). On SiC those of a C adatom over a second-layer C, which may not be the measured centre, were 2.01 eV too high (62%). On the hollow site, which was tried afterwards, its +1/0 level was 0.43 eV too low (13%), and its 0/−1 level 0.92 eV too high (28%). Against 46 measured levels of main-group defects in bulk crystals, placed in the middle of such stacks' channels, HSE06 gave a value for 43, and was 0.13 eV off on average (7% of the gap). That missed our marks, but beat predicting no change between like cases. Against 24 measured levels of transition metals placed likewise, HSE06 was 0.18 eV off on average (13% of the gap). That passed our check. Against 9 measured levels in insulators, which are less surely assigned, HSE06 gave a value for 7, and was 0.54 eV off on average (8% of the insulator's calculated gap), mostly too low. That missed our marks, but beat predicting no change between like cases. Against 36 measured valence offsets at insulators, HSE06 was 0.73 eV off on average (36% of their size), mostly too low. That missed our marks, but beat predicting no change between like cases. HSE06's isotropic hyperfine couplings were a median of 22% from 9 measured ones. That missed our marks, but beat predicting no change between like cases. This stack's HSE06 barrier for holes from GaN into amorphous HfO₂, at its (0001) face, is 0.45 eV (75%) over the median of 5 laboratories' measurements, which span 1.1 eV. This stack's HSE06 barrier for holes from GaN into amorphous HfO₂, at its (000-1) face, is 0.71 eV (51%) under one laboratory's measurement. A 4×4 k-mesh moved r²SCAN's formation energies of seven defects by up to 0.03 eV (about 1%) in a stack on Si that is 12 Å wide, and a Si vacancy's by 0.18 eV (about 5%) in one of 11 Å. The search for forms had one round unless the method says two, and it can miss a lower one, above all in a glass. After one round, a harder search put some charge over 0.1 eV lower in r²SCAN in 18 of 70 random defects, by 0.55 eV on average (19% of those formation energies) and up to 1.3. After two, a third round did so in 8 of 50 others, by 0.47 eV on average (23% of those formation energies) and up to 1.0. A state with fewer than two unpaired electrons had our DFT code's light search for lower electronic states, and its standard one lowered none of 180 such states. In 139 defects, VASP's r²SCAN levels on the same structures differed by 0.02 eV on average (0.8% of the first layer's HSE06 gap). In 73 cases drawn at random, a wider search from another seed found a passivated form over 0.1 eV lower in r²SCAN for 21, by up to 3.44 eV (74% of its binding energy). In 69 cases, VASP's r²SCAN binding energy on the same structures differed by 0.03 eV on average (0.5%).", "notes": ["Bare: At a level outside the gap of GaN, one of the two charges would in time give its carrier to those bands. It stays at the defect here, since this thin cell's gap is wider or its own atoms hold it.", "With the passivant: Other charges were tried only in r²SCAN, which gave none that HSE06 took up. This cell can't show a shallow level."], "conventions": "Edges, levels and orbitals count from each functional's own valence edge of GaN, where that layer comes nearest to the bare defect. A built-in field makes that edge vary with depth, which moves any energy that changes the charge. A binding energy is what it takes to remove the passivant, and a reaction energy is negative where passivation gives energy off. A solid element has its r²SCAN structure, a dense k-mesh, and no spin unless it's Cr, Mn, Fe, Co or Ni. A hybrid's energy for a metal is a doubtful zero, as the program often warned there of an unstable state, and its search lowered Co and Ni by 0.1 to 0.3 eV an atom. An energy at an edge or at mid-gap has the Fermi level there in GaN, and each defect in its lowest held charge. Atoms keep their numbers in the clean stack, added ones follow those, and z runs across the layers. Each near atom is at its periodic image nearest the defect, so a bond may cross the cell's edge. An IAO charge is an atom's charge in our DFT code's intrinsic atomic orbitals.", "band_edges_eV": {"HSE06": {"GaN": {"valence": 0.0, "conduction": 3.21}, "amorphous HfO₂": {"valence": -1.06, "conduction": 4.5}}, "HISS": {"GaN": {"valence": 0.0, "conduction": 4.06}, "amorphous HfO₂": {"valence": -1.24, "conduction": 5.12}}, "TASK": {"GaN": {"valence": 0.0, "conduction": 3.11}, "amorphous HfO₂": {"valence": -0.93, "conduction": 4.39}}, "r²SCAN": {"GaN": {"valence": 0.0, "conduction": 2.36}, "amorphous HfO₂": {"valence": -0.84, "conduction": 3.6}}, "G₀W₀ from HSE06, in the bulk crystal, on HSE06's scale, with no like correction to the defect's levels": {"known_error": "G₀W₀'s edges aren't shown to be better than the hybrids'. It has no vertex terms or vibrations, its gap of Si is 1.41 eV, or 26% over the 1.12 measured at room temperature, and a start from r²SCAN made seven crystals' gaps 6 to 15% narrower.", "GaN": {"valence": -0.8, "conduction": 3.11}}}, "reaction_energy_at_mid-gap_eV": {"exchanging atoms with hcp Mg and α-Ga": {"HSE06": -0.54, "HISS": -0.65, "r²SCAN": -0.83}}, "effect on the gap of GaN": {"bare, it has a deep level in the gap; with the passivant, it is neutral across the gap": ["HSE06", "HISS", "r²SCAN"]}, "lowest_held_charges_as_the_Fermi_level_rises_through_that_gap": {"bare": {"HSE06": ["+1", "0"], "HISS": ["+1", "0", "−1"], "TASK": ["+1", "0", "−1"], "r²SCAN": ["+1", "0"]}, "passivated": {"HSE06": ["0"], "HISS": ["0"], "r²SCAN": ["0"]}}, "charge_transition_levels_eV": {"bare": {"+1/0": {"HSE06": 2.88, "HISS": 3.35, "TASK": 2.32, "r²SCAN": 2.18}, "0/−1": {"HSE06": 3.3, "HISS": 3.85, "TASK": 2.98, "r²SCAN": 2.68}}, "passivated": "No deep level was found."}, "agreement_of_the_functionals": {"all_give_the_reaction_with_the_elements_one_sign": true, "all_give_one_effect_on_the_gap": true}, "bare_at_mid-gap_in_HSE06": [{"charge": "+1", "net_spin_moment_mu_B": 0, "atoms": [{"atom": "Ga150", "bonds_angstrom": {"N134": 1.873, "N132": 1.874, "N135": 1.882}, "bond_angles_degrees": [116.8, 118.4, 119.1], "iao_charge": 0.96, "iao_charge_in_the_clean_stack": 0.67}], "largest_move_of_a_host_atom_angstrom": {"within 5 Å": 0.47, "beyond": 0.05}, "localised_orbitals": [{"eV": 4.26, "spin": "both", "filling": 0.0, "share_on_the_near_atoms": 0.43, "largest_shares": {"Ga150": 0.23, "N135": 0.04, "N132": 0.04, "N134": 0.04}}], "included_correction_for_periodic_images_eV": 0.09}], "passivated_in_HSE06": [{"charge": "0", "net_spin_moment_mu_B": 0, "atoms": [{"atom": "Mg264", "bonds_angstrom": {"N134": 1.988, "N132": 1.995, "N135": 2.007}, "bond_angles_degrees": [111.5, 112.9, 114.6], "iao_charge": 1.64}], "new_bonds_angstrom": {"N132–Mg264": 1.99, "N134–Mg264": 1.99, "N135–Mg264": 2.01}, "largest_move_of_a_host_atom_angstrom": {"within 5 Å": 0.13, "beyond": 0.05}, "included_correction_for_periodic_images_eV": 0.0, "near_atoms_angstrom": {"Mg264": [0.0, 0.0, 0.0], "N134": [1.38, -1.31, -0.56], "N132": [-1.86, -0.47, -0.54], "N135": [0.51, 1.87, -0.51], "Ga117": [-1.78, -0.47, -2.49], "Ga119": [1.34, -1.26, -2.49], "Ga120": [0.48, 1.82, -2.47], "N105": [0.01, 0.03, -3.12], "Ga149": [0.84, -3.01, 0.15], "Ga144": [-0.89, 3.02, 0.03], "Ga139": [3.09, -0.69, -0.03], "Ga146": [-2.24, -2.25, 0.01], "Ga147": [-3.14, 0.81, 0.13], "Ga136": [2.26, 2.33, 0.11], "O164": [0.39, -2.75, 1.93], "O159": [-1.02, 2.91, 1.98], "N131": [-0.9, -3.54, -0.59]}}], "charges_tried_and_not_held_with_the_passivant": {"r²SCAN": {"+2": "a hole lay in the stack's own filled states, wholly or in part", "+1": "a hole lay in the stack's own filled states, wholly or in part"}}, "run_times": ["r²SCAN relaxation in our DFT code, 6 runs (262 to 263 atoms): 158 to 1,145 s each on 16 vCPUs (AMD EPYC, Intel Xeon).", "search of the defect's forms with the learned potential PET-MAD, 2 runs (262 atoms): 109 to 218 s each on 16 vCPUs (AMD EPYC, Intel Xeon).", "r²SCAN single point with a search for lower states in our DFT code, 4 runs (262 to 263 atoms): 174 to 245 s each on 32 vCPUs (AMD EPYC).", "r²SCAN rough single points on the proposed forms in our DFT code, 3 runs (262 atoms): 71 to 279 s each on 16 vCPUs (AMD EPYC, AMD EPYC 9755).", "HSE06 relaxation in our DFT code (263 atoms): 33 s on one H200.", "HSE06 single point with a search for lower states in our DFT code, 4 runs (262 to 263 atoms): 1,140 to 4,549 s each on 32 vCPUs (AMD EPYC, AMD EPYC 9755, Intel Xeon).", "HSE06 relaxation in our DFT code, 3 runs (262 atoms): 409 to 1,496 s each on 32 vCPUs (AMD EPYC 9755, Intel Xeon).", "HISS single point with a search for lower states in our DFT code, 4 runs (262 atoms): 69 to 80 s each on one H100.", "HISS single point with a search for lower states in our DFT code (263 atoms): 1,463 s on 32 vCPUs (AMD EPYC).", "TASK single point with a search for lower states in our DFT code, 3 runs (262 atoms): 18 to 29 s each on one H100.", "TASK single point with a search for lower states in our DFT code (263 atoms): 170 s on 32 vCPUs (AMD EPYC).", "r²SCAN relaxation in our DFT code, 5 runs (262 atoms): 15 to 31 s each on one H100.", "r²SCAN single point with a search for lower states in our DFT code (262 atoms): 18 s on one H100.", "HSE06 relaxation in our DFT code (262 atoms): 21 s on one H100.", "HSE06 single point with a search for lower states in our DFT code (262 atoms): 59 s on one H100."]}